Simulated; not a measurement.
{"formula": "Cd5TeS4", "space_group": "I-4m2", "property": "point defect", "of": {"defect": "S on Cd's site", "site": ["Cd", "4e", 0, 0, 0.1896]}, "method": {"name": "r²SCAN+rVV10 supercell at one k-point, searched from several starting structures in PBEsol, corrected for its size, and set against HSE06's band edges", "program": "VASP 6.6.1, with our DFT code for the band edges and the permittivity, and pydefect 0.10.1 for the correction"}, "notes": ["Charges from +4 to −2 were calculated, in a supercell of 50 atoms whose images lie 9.5 Å apart. There, at one mean-value k-point, away from Γ, VASP relaxed 31 defect structures with PBEsol, and then, with r²SCAN+rVV10, the best at each charge that the defect held. A relaxation stops, often at its first step in the second functional, once it is predicted to gain under 4 meV more in the first or 8 meV in the second, and that gain is counted. One that runs out of steps may have up to 50 meV left. The size correction (after Kumagai and Oba) uses a static permittivity of 9.4 to 9.6 by axis. Of three sites it is on the one that is lowest at a charge of +4, by 0.08 and 0.17 eV in PBEsol. Its other charges were started only there, and on another site its levels may differ.", "The remaining notes are on the crystal's structure and ground state.", "Without spin–orbit coupling, a narrow gap in r²SCAN+rVV10 of a compound of Sb, Te, Hg or Tl can be too wide as well as too narrow.", "With spin–orbit coupling a gap in r²SCAN+rVV10 is usually too narrow, so it needn't be nearer the real one than the gap without."], "caution": "Some of these results are doubtful; see the notes after them.", "values": {"host_band_gap_eV": 1.38, "stable_charges": [1, 0, -2], "transition_levels": [{"charges": "+1/0", "above_valence_band_eV": 0.04, "below_conduction_band_eV": 1.34}, {"charges": "0/-2", "above_valence_band_eV": 1.26, "below_conduction_band_eV": 0.12}], "formation_energy_with_fermi_level_at_valence_band_top_eV": {"+2": 2.31, "+1": 2.06, "0": 2.1, "-1": 3.48, "-2": 4.61}, "formation_energy_with_fermi_level_in_mid_gap_eV": 2.1, "growth_for_these_energies": {"favours_the_defect": "most", "chemical_potentials_from_elements_at_0_K_eV": {"S": -0.54, "Cd": -1.03}, "in_equilibrium_with": ["the phases into which the crystal would decompose, in its place", "elemental Te", "solid CdS from the Materials Project", "solid CdTe from the Materials Project"]}, "opposite_growth": {"chemical_potentials_from_elements_at_0_K_eV": {"S": -1.57, "Cd": 0.0}, "in_equilibrium_with": ["the phases into which the crystal would decompose, in its place", "elemental Cd", "solid CdS from the Materials Project"], "adds_to_formation_energy_eV": 2.07}, "unpaired_electrons": {"+1": 1, "0": 0, "-2": 0}, "capture_of_a_carrier": {"charge_before": -2, "captures": "hole", "zero_phonon_line_eV": 1.13, "relaxation_energy_eV": 0.25, "mean_phonon_energy_meV": 21, "huang_rhys_factor": 11.6, "classical_barrier_to_nonradiative_capture_eV": 0.8, "emission_peak_if_radiative_eV": 0.89, "emission_width_at_300_K_eV": 0.27}}, "structure": {"cell": {"a": 4.256, "c": 29.538}, "sites": [["Cd", "2a", 0, 0, 0], ["Cd", "4e", 0, 0, 0.1896], ["Cd", "4e", 0, 0, 0.4056], ["Te", "2c", 0, 0.5, 0.25], ["S", "4f", 0, 0.5, 0.0472], ["S", "4f", 0, 0.5, 0.6418]], "relaxed_in": "r²SCAN+rVV10", "starting_structure": "a calculated one from the Materials Project"}, "ground_state": {"method": "r²SCAN+rVV10", "program": "our DFT code", "energy_above_hull_meV_per_atom": 23, "magnetic_order": "none"}, "notes_on_the_results": {"notes": ["Aligned by the mean electrostatic potential, HSE06's valence-band top lies 0.24 eV below r²SCAN+rVV10's, and its conduction-band bottom 0.24 eV above r²SCAN+rVV10's, whose gap is 0.89 eV with the supercell's settings. These values leave out spin–orbit coupling, which narrows the ground state's gap by 0.15 eV. Unless it is said below, a deep level stays put while those edges move, so its depth changes by that edge's shift.", "The level (0/−2) takes more than one electron at once (negative U), and there the charge −1 lies 0.12 eV higher.", "At a charge of +1, with one unpaired electron and 73% of the atoms' spin on three S, it has 2 Te at 2.45 Å and 1 S at 2.85 Å, where Cd had 2 S at 2.55 Å and 2 Te at 2.78 Å (of which 1 S is now 3.09 Å away), and lies 0.6 Å off the site. At a charge of 0, it has 2 Te at 2.43 Å and 1 S at 2.91 Å, where Cd had 2 S at 2.55 Å and 2 Te at 2.78 Å (of which 1 S is now 3.46 Å away), and lies 1.1 Å off the site. At a charge of −2, it has 1 S at 2.09 Å and 1 Cd at 2.50 Å, where Cd had 2 S at 2.55 Å and 2 Te at 2.78 Å (of which 2 Te are now 3.42 to 3.78 Å away and 1 S is now 3.45 Å away), and lies 1.8 Å off the site, and one S atom has moved 1.1 Å away from the defect's site.", "At a charge of +2 it or the atoms near it can rearrange, but the best such structure that was found misses being stable by 0.25 eV where it comes nearest: it has 1 S at 2.10 Å and 2 Te at 2.59 Å, where Cd had 2 S at 2.55 Å and 2 Te at 2.78 Å (of which 1 S is now 2.99 Å away), and lies 0.4 Å off the site.", "These energies put the crystal 23 meV per atom above its competing phases of other formulas, which is within the functional's error, so it is taken as level with them, which narrows the chemical potentials' range or fixes them.", "At a charge of −2 the defect can capture a hole from the valence-band top, which frees 1.13 eV. The atoms then move, by 4.8 amu^½ Å in mass-weighted distance, and give 0.25 eV to phonons, so the emission peaks at 0.89 eV. Of that relaxation, 0.09 eV is the correction for the cell's size, mostly for the ions' polarisation beyond it. The motion and its forces are only those within the cell. By the forces that set off that motion, the phonons' mean energy is 21 meV, and so the Huang–Rhys factor is 12. That makes the band 0.17 eV wide at half its height in the cold, and 0.27 eV at 300 K. The two states' parabolas cross 0.80 eV up, which is the classical barrier to capture without light. Any error in HSE06's gap passes into these energies. This capture is at the level (−1/−2), 1.13 eV above the valence-band top and 0.25 eV below the conduction-band bottom. That isn't among the levels above, since the state at a charge of −1 misses being stable by 0.12 eV where it comes nearest. In that state, with one unpaired electron and 64% of the atoms' spin on one S and one Te, it has 1 S at 2.07 Å, where Cd had 2 S at 2.55 Å and 2 Te at 2.78 Å (of which 2 Te are now 3.12 to 3.74 Å away and 1 S is now 3.31 Å away), and lies 1.7 Å off the site, and one S atom has moved 0.8 Å away from the defect's site. Stiff modes rule the phonons' mean energy, so the Huang–Rhys factor is a lower bound. In our tests in GaN, this method's emission peaks were 0.15 to 0.9 eV too low.", "That near the conduction-band bottom, and at so high a charge, (0/−2) may not lie in the gap at all, given the error of the correction for the cell's size.", "With the Fermi level at the valence-band top, the formation energy is 3.29 eV at a charge of +3. By these runs that charge is never stable, and in a larger cell the defect may not keep it.", "The level (+1/0) lies inside r²SCAN's own valence band, and would leave the gap if it moved with that edge to HSE06's. The level (0/−2) lies inside r²SCAN's own conduction band, and would leave the gap if it moved with that edge to HSE06's. The level (+1/0) lies so near the valence-band top that the charge +1 may not be stable. Only the nearest neighbours are listed, so longer bonds may be left out.", "The remaining notes are on the crystal's structure and ground state.", "Learned potentials relaxed some other structures of this formula and put them higher, and DFT didn't calculate them, so one may still be lower."], "on_the_method": {"known_error": "This sort of defect wasn't checked systematically, but donors' levels deeper than 0.1 eV were 0.4 eV from measured ones on average, and anion vacancies' 0.6 eV; formation energies were 0.5 eV off for Schottky and Frenkel pairs, nearly all in halides, and a like calculation of neutral oxygen vacancies was 0.8 eV off."}}, "run_times": {"this_property": ["Our DFT code, r²SCAN single point, 2 runs (10 atoms): 16 s (49 k-points) and 19 s (144 k-points) on 4 vCPUs.", "Our DFT code, r²SCAN single point with band energies, 2 runs (10 atoms, 100 k-points): 25 s (bands at 16 k-points) and 37 s (bands at 75 k-points) on 4 vCPUs (AMD EPYC).", "Our DFT code, HSE06 single point with band energies (10 atoms, 81 k-points, bands at 1 k-point): 1.8 min on 16 vCPUs (Intel Xeon).", "Our DFT code, r²SCAN single point with band energies (10 atoms, 81 k-points, bands at 4 k-points): 7 s on 4 vCPUs (AMD EPYC 9R45).", "Our DFT code, r²SCAN DFPT Γ-point phonons, permittivity and Born charges with their ground state (10 atoms, 100 k-points, 675-point k-mesh for the density and further k-points of its own for the field's response): 9 s on one H100 GPU.", "pydefect, finite-size charge corrections, 32 runs: 2 to 4 s each on 4 vCPUs, summing to 69 s.", "Its runs, timed or not, include those on the perfect crystal, and any on an element, but not those behind its hull of competing phases."]}}